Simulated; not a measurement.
{"formula": "KAgBeBr4", "space_group": "P2_1/m", "property": "relaxed structure and formation energy", "method": {"name": "r²SCAN+rVV10", "program": "dft"}, "notes": ["The hull is built from a list of measured and predicted phases of these elements, in the same method. Most of those were relaxed by a learned potential and then loosely by DFT, which in a few left the potential's cell as it was.", "In our tests the cohesive energies of 22 transition metals missed by 0.4 eV per atom on average, and a compound carries its elements' errors in proportion.", "A label such as Br1 counts that element's sites, in the structure's order.", "The formation energy is relative to bcc K, fcc Ag, hcp Be and solid Br₂.", "Our list of phases has no other structure of this formula, so none was compared.", "r²SCAN+rVV10 puts Cu's and Ag's filled d levels too high, so such a compound's gap is typically 1 to 2 eV too narrow, and can close."], "structure": {"cell": {"a": 6.481, "b": 7.138, "c": 8.536, "beta": 107.21}, "sites": [["K", "2e", 0.2444, 0.25, 0.4327], ["Ag", "2e", 0.2807, 0.25, 0.9507], ["Be", "2e", 0.7078, 0.25, 0.8139], ["Br", "2e", 0.8824, 0.25, 0.6307], ["Br", "2e", 0.9289, 0.25, 0.0608], ["Br", "4f", 0.4893, 0.0069, 0.7751]], "relaxed_in": "r²SCAN+rVV10", "before_relaxation": {"source": "a calculated one from the Alexandria database", "space_group": "P2_1/m", "cell": {"a": 6.58, "b": 7.483, "c": 8.848, "beta": 105.61}, "sites": [["K", "2e", 0.2451, 0.25, 0.4297], ["Ag", "2e", 0.3171, 0.25, 0.9741], ["Be", "2e", 0.7109, 0.25, 0.8059], ["Br", "2e", 0.8494, 0.25, 0.6086], ["Br", "2e", 0.9385, 0.25, 0.0352], ["Br", "4f", 0.4899, 0.0176, 0.781]]}}, "values": {"formation_energy_eV_per_atom": -1.181, "energy_above_hull_meV_per_atom": 21, "cohesive_energy_eV_per_atom": 3.17, "band_gap_eV": 3.63, "gap_is_direct": false, "least_direct_gap_eV": 3.67, "density_g_per_cm3": 4.19, "volume_Å3_per_atom": 26.94, "magnetic_order": "none", "dimensions_of_bonding": 3, "is_polar": false, "nearest_neighbours_Å": {"Be–Br": 2.17, "Ag–Br": 2.71, "K–Br": 3.23}, "neighbours": {"K": "8 Br at 3.23 to 3.67 Å [1 more Br at 3.98 Å]", "Ag": "6 Br at 2.71 to 3.15 Å [AgBr₆ trigonal prism]", "Be": "4 Br (1 at 2.17, 1 at 2.18 and 2 at 2.20 Å) [BeBr₄ tetrahedron, angles 104 to 111°]", "Br1": "1 Be at 2.18 Å, 1 Ag at 3.15 Å and 3 K (1 at 3.27 and 2 at 3.67 Å)", "Br2": "1 Be at 2.17 Å, 1 Ag at 2.71 Å and 1 K at 3.23 Å", "Br3": "1 Be at 2.20 Å, 2 Ag at 2.88 and 3.00 Å and 2 K at 3.36 and 3.37 Å"}, "shortest_distances_of_other_pairs_Å": {"Ag–Be": 3.31, "K–Be": 3.72}, "lowest_mixture_of_other_formulas": [{"formula": "K2BeBr4", "space_group": "P2_1/m", "share_of_atoms": 0.5, "formation_energy_eV_per_atom": -1.668, "structure_is_by_analogy": true}, {"formula": "AgBr", "space_group": "Fm-3m", "share_of_atoms": 0.286, "formation_energy_eV_per_atom": -0.436, "structure_is_from": "the Materials Project"}, {"formula": "BeBr2", "space_group": "Ibam", "share_of_atoms": 0.214, "formation_energy_eV_per_atom": -1.137, "structure_is_from": "the Materials Project"}], "energy_above_that_mixture_meV_per_atom": 21}, "notes_on_the_results": {"notes": ["DFT reaches this structure both by itself and after a learned potential has taken the relaxation's first steps. No distortion of lower symmetry was looked for, except any that an order of spins or orbitals brings, so the crystal may be unstable against one.", "Through its 6 Br, Ag shares edges with 2 Ag and 2 Be, and corners with 2 Be. Through its 4 Br, Be shares edges with 2 Ag, and corners with 2 Ag. That count leaves out K.", "No moments survive from a start with parallel spins.", "The band gap is indirect, from the zone-boundary point k = (0.5, 0, −0.5) to Γ. The least direct gap lies at Γ. Here k is in the reciprocal axes of the conventional cell."], "on_the_method": {"known_error": "On compounds with a large volume per atom in our tests, it missed measured formation enthalpies by 0.06 eV per atom and volumes by 1.7% on average. Its competing phases and elements may have used any of our builds. Put on one zero, their energies agreed within 0.13 meV per atom in nine of ten, but about one magnetic run in fifty ended in another state."}}, "run_times": {"relaxation_and_ground_state": ["The learned potential PET-MAD, first guess at the structure, which DFT may not use (14 atoms): 15 s on 4 vCPUs (AMD EPYC).", "r²SCAN+rVV10 single point, 2 runs (14 atoms, 24 k-points, spin-polarised): 20 s each on 4 vCPUs (Intel Xeon).", "r²SCAN+rVV10 single point (14 atoms, 120 k-points): 9 s on 16 vCPUs (Intel Xeon).", "r²SCAN+rVV10 relaxation, 2 runs (14 atoms, 5 steps): 9 s (18 k-points) and 12 s (24 k-points) on 16 vCPUs (Intel Xeon).", "r²SCAN+rVV10 single point with band energies, 2 runs (14 atoms, 24 k-points): 8 s (bands at 35 k-points) and 10 s (bands at 84 k-points) on 16 vCPUs (Intel Xeon).", "Together these used 16 vCPU-minutes."]}}